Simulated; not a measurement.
{"formula": "LiYCu2P2", "space_group": "P-3m1", "property": "surface energy and work function", "of": {"face": "(0 0 0 1)", "termination": "half a plane of Li, with Cu at 1.11 Å beneath it as cut"}, "method": {"name": "r²SCAN on a slab", "program": "dft", "known_error": "In our r²SCAN tests, work functions were 0.2 eV too low on average and up to 0.7 (37 faces of 16 crystals), and five elements' mean surface energies within 21% of measurement; compounds' are untested."}, "notes": ["The surface stress is rough: in our test on one face of a metal, it went from 0.8 to 1.9 N/m with the mesh and the thickness.", "The cut leaves half of one plane on each side, and a face that ends in a whole plane can have very different values.", "The cut breaks 22.0 Li–Cu (2.55 Å), 22.0 Li–P (2.77 Å), 14.7 Cu–P (2.68 Å) and 7.3 Li–Y (3.30 Å) bonds per nm², for the two new faces together.", "The slab is bare and stoichiometric. A learned potential (PET-OMat) chose its cut and starting positions, from which r²SCAN relaxed it. A reconstruction may have been missed, and no other thickness was tried."], "values": {"surface_energy_J_per_m2": 0.58, "work_function_eV": 2.84, "tensile_surface_stress_averaged_over_directions_N_per_m": 0.6, "outer_atoms_move_out_from_slab_middle_A": {"Li": -0.15}}, "structure": {"cell": {"a": 3.964, "c": 6.599}, "sites": [["Li", "1a", 0, 0, 0], ["Y", "1b", 0, 0, 0.5], ["Cu", "2d", "1/3", "2/3", 0.1689], ["P", "2d", "1/3", "2/3", 0.7634]], "relaxed_in": "r²SCAN", "starting_structure": "a calculated one from the Materials Project", "slab": {"atoms": 24, "thickness_A": 13.2, "surface_cell": {"a": 3.96, "b": 6.87, "gamma": 90.0}}}, "ground_state": {"method": "r²SCAN", "program": "dft", "energy_above_hull_meV_per_atom": 0, "magnetic_order": "none"}, "run_times": {"this_property": ["The learned potential PET-OMat, first guess at the structure, which DFT may not use (6 atoms): 10 s on 4 vCPUs (AMD EPYC).", "The learned potential PET-OMat, screening and relaxations of candidate slabs, 3 runs (at most 112 atoms): from 67 s (1 face) to 3.3 min (12 faces) on 16 vCPUs (AMD EPYC), summing to 5.6 min.", "r²SCAN relaxation in a fixed cell, 4 runs (cell with vacuum): from 39 s (24 atoms, 60 k-points, 5 steps) to 2.1 min (30 atoms, 50 k-points, 6 steps) on 16 vCPUs, summing to 6.3 min.", "r²SCAN single point, 7 runs: from 25 s (12 atoms, 1,232 k-points) to 3.7 min (60 atoms, 56 k-points, cell with vacuum) on 16 vCPUs, summing to 8.1 min.", "r²SCAN single point (6 atoms, 2,464 k-points): 1.8 min on 4 vCPUs (Intel Xeon).", "Together these used 5.5 vCPU-hours.", "These runs were for 4 cuts of its faces together."]}}